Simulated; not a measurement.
{"material": "amorphous La₀.₆Si₀.₄O₁.₀₃N₀.₄₄ on GaN", "family": "amorphous insulators on GaN and silicon carbide", "design": {"channel": "GaN", "host": "La", "guest": "Si", "share": 0.4, "nitrogen": 0.3}, "what": "one cell of amorphous La₀.₆Si₀.₄O₁.₀₃N₀.₄₄", "formula": "La24N18O41Si16", "method": "Quenched from the melt with the learned potential PET-MAD, which also gave the vibrations, and relaxed with its cell in r²SCAN (our DFT code). The gap with vibrations is from one snapshot, so its difference from the gap at rest is noisy. A gap is at Γ. It passes over one filled level for every 20 anions, and up to as many empty ones that are spread over fewer than ten atoms. The optical permittivity is from r²SCAN in VASP.", "check_against_measurements": {"summary": "Barriers for holes were compared with 18 photoemission values from three groups, mostly of simple oxides on GaN. A change of insulator within one group's values was 0.63 eV off, against 1.03 eV for predicting no change, but among the metal oxides alone it was hardly better than predicting no change. Barriers for electrons failed the same check (1.6 eV off, no better than no change), and oxynitrides, the interface's own dipole and the other properties are unchecked.", "properties": {"barrier for holes": {"bar": "missed, with an error in a change of 0.63 eV, where 0.5 was allowed and predicting no change gives 1.03", "least_change_taken_as_resolved": "0.65 eV"}}, "failed": {"barrier for electrons": "an error in a change of 1.63 eV, against a bar of 0.50 and 1.60 for predicting no change"}}, "known_limit": "Against 12 measured cases on GaN and SiC, ten of this method's conduction edges were within about 0.8 eV, as often high as low. MgO's was about 3 eV too low, and that of an oxide of Al and Ti 1.5 eV too high. So a change in the barrier for electrons between insulators was no better than predicting none.", "caveats": ["By our own rule, a cell is partly crystallised if its cations' strongest Bragg peak is over half a perfect crystal's. Glassy ones have 0.15 to 0.4 of it, and some lie between.", "The hybrid's gaps of these glasses can miss those of real films by about 2 eV either way. Silica's is 9.9 eV against a measured 8.9 (Afanas'ev and Stesmans, 2000), and MgO's barriers on GaN are 2.3 eV for holes and 0.1 for electrons, against a measured 1.2 and 2.8 (Supardan and colleagues, 2019)."], "quench_ps": 14.4, "partly_crystallised": false, "density_g_cm3": 5.048, "optical_permittivity_zz": 4.044, "gap_ev": {"r2scan": 3.161, "hse06": 4.028, "dielectric_dependent_pbe0": 4.741, "dielectric_dependent_pbe0_with_vibrations": 4.628}, "cations": {"La": {"anions_around": 6.75, "median_bond_angstrom": 2.533}, "Si": {"anions_around": 4.0, "median_bond_angstrom": 1.666}}, "largest_force_left_ev_angstrom": 0.063, "structure_from_learned_potential": {"lattice_angstrom": [[11.528, 0.0, 0.0], [0.0, 11.528, 0.0], [0.0, 0.0, 11.528]], "sites_fractional": [["La", 0.3443, 0.9502, 0.9866], ["La", 0.5005, 0.8714, 0.6598], ["La", 0.9399, 0.2671, 0.2543], ["Si", 0.4551, 0.3378, 0.4489], ["Si", 0.5392, 0.7525, 0.9206], ["O", 0.4501, 0.2593, 0.1067], ["O", 0.959, 0.9474, 0.7222], ["La", 0.6449, 0.1639, 0.0411], ["O", 0.1071, 0.9347, 0.4735], ["O", 0.1331, 0.4454, 0.4664], ["O", 0.1328, 0.1681, 0.7691], ["N", 0.0538, 0.6208, 0.0711], ["O", 0.9519, 0.2897, 0.6853], ["La", 0.6512, 0.363, 0.2894], ["O", 0.4513, 0.952, 0.3782], ["N", 0.253, 0.9665, 0.1703], ["O", 0.1628, 0.0343, 0.9371], ["O", 0.0858, 0.3872, 0.2124], ["Si", 0.2387, 0.4234, 0.5591], ["N", 0.7324, 0.4749, 0.917], ["Si", 0.7722, 0.4962, 0.0661], ["O", 0.5035, 0.2226, 0.3828], ["La", 0.2664, 0.8438, 0.346], ["O", 0.4525, 0.4418, 0.3493], ["La", 0.4294, 0.5831, 0.1651], ["N", 0.3483, 0.3294, 0.5421], ["Si", 0.1936, 0.673, 0.0722], ["La", 0.4817, 0.1866, 0.703], ["O", 0.5933, 0.7981, 0.4752], ["O", 0.0348, 0.2247, 0.9714], ["O", 0.532, 0.6384, 0.6829], ["O", 0.7052, 0.9638, 0.0507], ["O", 0.6003, 0.0503, 0.6221], ["Si", 0.5884, 0.4725, 0.9652], ["N", 0.2637, 0.2628, 0.9498], ["Si", 0.7039, 0.3387, 0.581], ["La", 0.7787, 0.7371, 0.3059], ["Si", 0.1537, 0.174, 0.913], ["O", 0.8602, 0.3835, 0.0851], ["N", 0.6271, 0.4612, 0.1111], ["La", 0.714, 0.609, 0.7559], ["O", 0.1502, 0.7553, 0.6811], ["O", 0.3398, 0.7796, 0.5567], ["O", 0.6883, 0.2816, 0.7078], ["La", 0.0438, 0.7005, 0.8566], ["La", 0.9928, 0.5015, 0.6337], ["La", 0.6606, 0.0545, 0.4054], ["O", 0.7299, 0.1881, 0.2276], ["La", 0.8609, 0.313, 0.8688], ["N", 0.2779, 0.5718, 0.0059], ["N", 0.904, 0.6286, 0.4494], ["La", 0.9497, 0.8168, 0.5498], ["O", 0.2323, 0.6792, 0.2098], ["O", 0.5286, 0.8129, 0.0512], ["O", 0.1919, 0.7979, 0.003], ["N", 0.6336, 0.8766, 0.2597], ["O", 0.6833, 0.5612, 0.3869], ["Si", 0.1098, 0.0724, 0.4284], ["La", 0.3617, 0.1243, 0.2518], ["Si", 0.5262, 0.8331, 0.353], ["N", 0.4465, 0.718, 0.3137], ["N", 0.4823, 0.3857, 0.9074], ["O", 0.0376, 0.0908, 0.3065], ["N", 0.8196, 0.9599, 0.4867], ["O", 0.0092, 0.4919, 0.8375], ["La", 0.3748, 0.5562, 0.82], ["Si", 0.807, 0.5203, 0.4475], ["La", 0.0667, 0.955, 0.1181], ["Si", 0.0817, 0.2407, 0.6569], ["O", 0.4715, 0.1519, 0.9074], ["N", 0.7827, 0.4646, 0.5843], ["O", 0.2468, 0.0887, 0.4057], ["O", 0.8546, 0.4189, 0.3569], ["N", 0.9336, 0.8135, 0.9898], ["N", 0.2767, 0.5575, 0.6141], ["O", 0.1597, 0.3594, 0.6639], ["O", 0.5727, 0.3778, 0.5292], ["N", 0.068, 0.1445, 0.5509], ["La", 0.494, 0.6057, 0.4909], ["La", 0.1721, 0.9783, 0.6781], ["La", 0.8142, 0.9258, 0.878], ["Si", 0.5979, 0.9156, 0.126], ["N", 0.8166, 0.6255, 0.1218], ["O", 0.895, 0.6864, 0.7149], ["O", 0.1519, 0.6963, 0.4599], ["O", 0.748, 0.2385, 0.4902], ["N", 0.5385, 0.6102, 0.9397], ["O", 0.7837, 0.1289, 0.8883], ["La", 0.1131, 0.4227, 0.0172], ["La", 0.0677, 0.566, 0.3138], ["O", 0.5055, 0.0238, 0.1242], ["La", 0.8384, 0.0968, 0.6287], ["Si", 0.4094, 0.2696, 0.9703], ["Si", 0.9367, 0.7088, 0.0955], ["Si", 0.229, 0.6925, 0.5787], ["O", 0.9644, 0.7815, 0.2197], ["O", 0.3649, 0.0158, 0.7136], ["O", 0.4205, 0.7924, 0.8541], ["O", 0.6464, 0.8027, 0.8414]]}, "structure_after_r2scan": {"lattice_angstrom": [[11.717, -0.034, 0.079], [-0.034, 11.485, 0.011], [0.079, 0.011, 11.467]], "sites_fractional": [["La", 0.3498, 0.9515, 0.9822], ["La", 0.497, 0.8702, 0.6583], ["La", 0.9387, 0.2652, 0.2462], ["Si", 0.457, 0.3373, 0.455], ["Si", 0.542, 0.751, 0.9194], ["O", 0.4383, 0.2615, 0.108], ["O", 0.9571, 0.9465, 0.7217], ["La", 0.6434, 0.1662, 0.0389], ["O", 0.1071, 0.9358, 0.4707], ["O", 0.1417, 0.4482, 0.4635], ["O", 0.119, 0.1719, 0.7724], ["N", 0.0561, 0.6223, 0.0722], ["O", 0.9493, 0.2939, 0.6804], ["La", 0.652, 0.3627, 0.2926], ["O", 0.4496, 0.9487, 0.3763], ["N", 0.2549, 0.9688, 0.1688], ["O", 0.171, 0.035, 0.9306], ["O", 0.0816, 0.3898, 0.2107], ["Si", 0.2394, 0.4267, 0.5619], ["N", 0.7327, 0.474, 0.9145], ["Si", 0.772, 0.4953, 0.0638], ["O", 0.5036, 0.2194, 0.3917], ["La", 0.267, 0.8434, 0.3467], ["O", 0.4546, 0.4383, 0.3511], ["La", 0.4279, 0.5774, 0.1626], ["N", 0.3527, 0.3379, 0.5518], ["Si", 0.1943, 0.6744, 0.0718], ["La", 0.4818, 0.1858, 0.7038], ["O", 0.5883, 0.7969, 0.4742], ["O", 0.0407, 0.2197, 0.9843], ["O", 0.5334, 0.6368, 0.6804], ["O", 0.7046, 0.9664, 0.0499], ["O", 0.5943, 0.0483, 0.6221], ["Si", 0.5905, 0.4705, 0.9646], ["N", 0.2646, 0.2677, 0.9388], ["Si", 0.704, 0.3372, 0.5828], ["La", 0.7761, 0.735, 0.3041], ["Si", 0.1553, 0.1757, 0.9132], ["O", 0.8587, 0.3822, 0.0805], ["N", 0.6293, 0.4579, 0.1108], ["La", 0.7138, 0.6077, 0.7517], ["O", 0.151, 0.7638, 0.6824], ["O", 0.3397, 0.7785, 0.5542], ["O", 0.6884, 0.2789, 0.7101], ["La", 0.0444, 0.7009, 0.8554], ["La", 0.992, 0.5028, 0.6322], ["La", 0.6604, 0.0517, 0.4076], ["O", 0.7259, 0.1894, 0.2248], ["La", 0.8652, 0.3138, 0.8699], ["N", 0.2783, 0.5713, 0.0073], ["N", 0.9034, 0.628, 0.4474], ["La", 0.9509, 0.8174, 0.5472], ["O", 0.2304, 0.683, 0.2103], ["O", 0.5312, 0.8141, 0.0492], ["O", 0.1945, 0.7987, 0.0005], ["N", 0.6333, 0.8758, 0.2591], ["O", 0.6851, 0.5599, 0.3891], ["Si", 0.1095, 0.0747, 0.4281], ["La", 0.3666, 0.1236, 0.2557], ["Si", 0.5247, 0.8302, 0.3504], ["N", 0.4474, 0.7138, 0.3096], ["N", 0.4854, 0.3836, 0.908], ["O", 0.0384, 0.0946, 0.3068], ["N", 0.8175, 0.9603, 0.4908], ["O", 0.0109, 0.4904, 0.8379], ["La", 0.3773, 0.5533, 0.8212], ["Si", 0.8078, 0.5183, 0.447], ["La", 0.074, 0.9572, 0.1147], ["Si", 0.077, 0.2427, 0.6557], ["O", 0.4672, 0.1493, 0.9106], ["N", 0.7834, 0.4628, 0.5849], ["O", 0.2446, 0.0945, 0.4062], ["O", 0.8528, 0.4162, 0.3545], ["N", 0.9353, 0.812, 0.9887], ["N", 0.2717, 0.5606, 0.622], ["O", 0.1563, 0.3595, 0.6619], ["O", 0.5746, 0.3772, 0.5323], ["N", 0.066, 0.1434, 0.5526], ["La", 0.4891, 0.6039, 0.491], ["La", 0.1689, 0.9832, 0.682], ["La", 0.8161, 0.9245, 0.8812], ["Si", 0.598, 0.9167, 0.1253], ["N", 0.8188, 0.6232, 0.1212], ["O", 0.8971, 0.6827, 0.7136], ["O", 0.1502, 0.6969, 0.4641], ["O", 0.7455, 0.2364, 0.4902], ["N", 0.5402, 0.6081, 0.9407], ["O", 0.7865, 0.1307, 0.8912], ["La", 0.1147, 0.4237, 0.0158], ["La", 0.0658, 0.5678, 0.3135], ["O", 0.5071, 0.0242, 0.1234], ["La", 0.8399, 0.0979, 0.6292], ["Si", 0.4062, 0.2701, 0.9694], ["Si", 0.938, 0.7078, 0.0962], ["Si", 0.2279, 0.6952, 0.5817], ["O", 0.962, 0.7799, 0.2212], ["O", 0.3615, 0.0143, 0.7168], ["O", 0.4251, 0.791, 0.8545], ["O", 0.6486, 0.8023, 0.8391]]}, "run_times": ["r²SCAN and HSE06 on the channel's crystal in our DFT code (4 atoms): 11 s on 16 vCPUs (Intel Xeon).", "melt, quench and vibrations of the glass with PET-MAD, 6 runs (99 atoms): 1,996 to 2,167 s each on 4 vCPUs (AMD EPYC).", "r²SCAN relaxation of the glass in our DFT code, 6 runs (99 atoms): 148 to 774 s each on 16 vCPUs (AMD EPYC, Intel Xeon).", "levels of the glass in our DFT code, once with HSE06 and twice with dielectric-dependent PBE0, 6 runs (99 atoms): 191 to 621 s each on 16 vCPUs (AMD EPYC, Intel Xeon).", "melt and quench of the insulator on the channel with PET-MAD, 10 runs (287 atoms): 774 to 1,277 s each on 16 vCPUs (Intel Xeon).", "r²SCAN relaxation of the stack in our DFT code, 10 runs (377 atoms): 603 to 2,594 s each on 16 vCPUs (AMD EPYC, Intel Xeon)."]}